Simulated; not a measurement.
{"formula": "Cs2WO4", "space_group": "Pnma", "property": "band gap", "method": {"name": "HSE06, without phonons or spin–orbit coupling, but for the values that name the coupling", "program": "dft"}, "notes": ["The change that spin–orbit coupling makes to the gap is from HSE06 made self-consistent with it."], "structure": {"cell": {"a": 8.555, "b": 6.575, "c": 11.686}, "sites": [["Cs", "4c", 0.0084, 0.25, 0.208], ["Cs", "4c", 0.3298, 0.25, 0.9163], ["W", "4c", 0.2767, 0.25, 0.5784], ["O", "4c", 0.2056, 0.25, 0.4348], ["O", "4c", 0.4845, 0.25, 0.5792], ["O", "8d", 0.2056, 0.0281, 0.6489]], "relaxed_in": "r²SCAN", "starting_structure": "a calculated one from the Materials Project"}, "values": {"band_gap_eV": 6.4, "gap_type": "direct", "valence_top_at": "Γ", "conduction_bottom_at": "Γ", "least_direct_gap_eV": 6.4, "band_gap_with_spin_orbit_eV": 6.4, "least_direct_gap_with_spin_orbit_eV": 6.4}, "ground_state": {"method": "r²SCAN", "program": "dft", "energy_above_hull_meV_per_atom": 0, "band_gap_eV": 5.53, "band_gap_with_spin_orbit_eV": 5.53, "magnetic_order": "none"}, "notes_on_the_results": {"on_the_method": {"known_error": "In our tests on 35 oxides of early transition metals to which it gave over 4 eV, HSE06's gap was always wider than the measured one, mostly an edge of absorption, by 1.0 eV on average."}}, "run_times": {"this_property": ["HSE06 single point with band energies (28 atoms, 12 k-points, bands at 9 k-points): 51 s on 32 vCPUs (AMD EPYC).", "HSE06 single point (28 atoms, 8 k-points): 17 s on 16 vCPUs (AMD EPYC).", "HSE06+SOC single point (28 atoms, 8 k-points): 93 s on 32 vCPUs (AMD EPYC).", "Together these used 81 vCPU-minutes."]}}